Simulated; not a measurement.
{"formula": "Rb3La2AcTe6", "space_group": "C2/m", "property": "refractive index and optical absorption", "method": {"name": "r²SCAN+rVV10 by independent particles, moved to HSE06's gap, without excitons, local fields, phonons or spin–orbit coupling", "program": "dft", "known_error": "In our tests on 54 crystals with direct gaps over 1.2 eV, it missed the refractive index measured below the gap by 3% on average, while Abbe numbers were about a quarter too high, and absorption near the edge was often only half the measured."}, "notes": ["If p, d or f levels of Te form a band edge, spin–orbit coupling mixes them, which can brighten a weak or forbidden transition, though not one that parity forbids. r²SCAN+rVV10 misplaces the f levels of La, so the transitions from or to them are unreliable.", "The onsets share the error of HSE06's gap. In our tests on 150 semiconductors to which it gave 1 to 4 eV, HSE06 missed the measured gap by 0.3 eV on average, and was up to about 1 eV too narrow in ionic ones.", "Coordinates of k are in the reciprocal axes of the conventional cell.", "The remaining notes are on the crystal's structure and ground state.", "The gap in r²SCAN+rVV10 is typically 20 to 30% too narrow, by our tests.", "With spin–orbit coupling a gap in r²SCAN+rVV10 is usually too narrow, so it needn't be nearer the real one than the gap without."], "caution": "Some of these results are doubtful; see the notes after them.", "values": {"refractive_index_at_long_wavelengths": 2.38, "electronic_permittivity": 5.65, "refractive_index_at_589_nm": 2.63, "refractive_index_at_589_nm_by_polarisation": {"perpendicular to the ab plane": 2.48, "along b": 2.7, "along a": 2.7}, "birefringence_at_long_wavelengths": 0.134, "birefringence_at_589_nm": 0.218, "abbe_number": null, "onset_of_direct_absorption_at_1_per_μm_eV": 2.8, "onset_above_band_gap_eV": 0.47, "onset_of_direct_absorption_at_10_per_μm_eV": 2.92, "direct_absorption_at_589_nm_per_μm": 0, "efficiency_of_an_ideal_solar_cell_0.5_μm_thick_by_direct_absorption_percent": 5.8}, "structure": {"cell": {"a": 8.24, "b": 14.273, "c": 8.861, "beta": 108.07}, "sites": [["Rb", "2a", 0, 0, 0], ["Rb", "4g", 0, 0.3351, 0], ["La", "4h", 0, 0.1669, 0.5], ["Ac", "2d", 0, 0.5, 0.5], ["Te", "4i", 0.23, 0, 0.7118], ["Te", "8j", 0.2412, 0.3298, 0.7125]], "relaxed_in": "r²SCAN+rVV10", "starting_structure": "a calculated one from the Alexandria database"}, "ground_state": {"method": "r²SCAN+rVV10", "program": "dft", "energy_above_hull_meV_per_atom": 2, "magnetic_order": "none"}, "notes_on_the_results": {"notes": ["Every transition is moved up by 0.36 eV, which makes the least direct gap 2.66 eV, as in HSE06. The band gap in HSE06 is 2.34 eV, and without phonons nothing is absorbed between the two.", "The transition across r²SCAN+rVV10's least direct gap, at a point near k = (0.03, 0.89, −0.03), is forbidden or nearly so: its Kane energy 2|p|²/m is under 0.01 eV. The first transition at that point whose mean Kane energy is 1 eV or more lies 0.23 eV higher.", "The polarisations' onsets lie close together: their spread, from where one reaches 1 per μm to where all do, is 0.08 eV.", "Up to 10 eV, the mean ε₂, smoothed by 0.1 eV, has peaks of 7.4 at 3.3 eV and 8.7 at 5.5 eV.", "The mean index rises by 0.2913 from 656 to 486 nm, for an Abbe number of 5.6, which doesn't count, since the crystal absorbs at or near those wavelengths.", "Sunlight (AM1.5G) offers 8.4 mA/cm² above the band gap of 2.34 eV, of which a film 500 nm thick on a mirror, with no reflection at its front, absorbs 3.2 by direct transitions. With only the radiative loss of a perfect absorber with that gap, a film's efficiency would be 5.8%. With so indirect a gap a real film also absorbs with a phonon's help, as silicon does, and could be far more efficient.", "Spin–orbit coupling, which is left out, narrows the least direct gap by 0.13 eV, and may move the onsets by as much. A solar cell's efficiency could be far from this one."]}, "run_times": {"this_property": ["HSE06 single point with band energies (12 atoms, 3×3×3 k-mesh, bands at 8 k-points): 19 s on 32 vCPUs (AMD EPYC).", "r²SCAN+rVV10 single point with independent-particle optics, 2 runs (12 atoms, 36 k-points): 1.7 min (1 k-point for the optics, 63 empty bands) and 31 min (119 empty bands, k·p interpolation between the k-points) on 4 vCPUs (Intel Xeon).", "Together these used 2.4 vCPU-hours."]}}